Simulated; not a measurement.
{"formula": "Ca3Pd7Ga4", "space_group": "C2/m", "property": "plasma frequency and Fermi velocity", "method": {"name": "r²SCAN", "program": "The DFT code and BoltzTraP2 26.3.1", "known_error": "In our tests on 28 metals, its plasma frequencies missed the measured ones by 13% in the median and were mostly too high, most of all in the magnets Fe and FeSn, at 1.7 and 2.6 times the measured."}, "notes": ["BoltzTraP2 interpolated the bands from 1789 irreducible k-points. The sums over the Fermi surface are at 300 K, without spin–orbit coupling. The plasma frequency is Drude's, unscreened. All electrons are taken to have one mean free path λ, which isn't calculated. Correlations that make electrons heavier are left out."], "values": {"plasma_frequency_eV": 3.08, "rms_fermi_velocity_1e5_m_per_s": 5.07, "resistivity_times_mean_free_path_1e-16_ohm_m2": 28.4, "lowest_plasma_frequency_eV": 2.27, "highest_plasma_frequency_eV": 3.95, "resistivity_times_mean_free_path_along_best_axis_1e-16_ohm_m2": 18.9, "resistivity_times_mean_free_path_along_worst_axis_1e-16_ohm_m2": 45.2}, "structure": {"cell": {"a": 15.701, "b": 4.136, "c": 9.505, "beta": 125.66}, "sites": [["Ca", "2a", 0, 0, 0], ["Ca", "4i", 0.3291, 0, 0.3321], ["Pd", "2c", 0, 0, 0.5], ["Pd", "4i", 0.1611, 0, 0.4229], ["Pd", "4i", 0.3076, 0, 0.9617], ["Pd", "4i", 0.4931, 0, 0.7199], ["Ga", "4i", 0.112, 0, 0.8353], ["Ga", "4i", 0.3342, 0, 0.7227]], "relaxed_in": "r²SCAN", "starting_structure": "a calculated one from the Alexandria database"}, "ground_state": {"method": "r²SCAN", "program": "dft", "energy_above_hull_meV_per_atom": 37, "magnetic_order": "none"}, "notes_on_the_results": {"notes": ["The plasma frequency is 3.95 eV along b, 2.79 at 11° from the normal to the bc plane and 2.27 at 11° from c, with a root mean square of 3.08. On their own k-mesh, these sums have 0.25 states per eV and atom at the Fermi level.", "The resistivity times λ is 18.9 × 10⁻¹⁶ Ω m² along b, 32.5 at 15° from the normal to the bc plane and 45.2 at 15° from c, with a harmonic mean of 28.4."]}, "run_times": {"this_property": ["r²SCAN single point with band energies, 8 runs (14 atoms, 200 k-points): from 20 s (bands at 85 k-points) to 1.7 min (bands at 320 k-points) on 16 vCPUs, summing to 6.2 min.", "BoltzTraP2, band interpolation and Boltzmann transport, 4 runs (14 atoms, 6 bands): from 3 s (85 irreducible k-points) to 15 s (1,789 irreducible k-points) on 4 vCPUs (Intel Xeon), summing to 27 s.", "Together these used 1.7 vCPU-hours."]}}